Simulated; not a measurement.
{"formula": "C13H16N6O", "space_group": "P-1", "property": "electric field gradients and quadrupole couplings", "method": {"name": "r²SCAN+rVV10", "program": "dft", "known_error": "In our tests on 74 crystals, 83 quadrupole couplings of various elements lay typically 10% from the measured ones, and within 25% four times in five, though small ones can be far off."}, "notes": ["The gradients are for atoms at rest. Vzz is the tensor's principal value of largest size. A coupling is the size of eQVzz/h, for the isotope's tabulated quadrupole moment Q (Stone, IAEA, INDC(NDS)-0833, 2021). A site's number counts its element's sites in the structure's order.", "Our tests had no ²H, and no ¹⁴N in a molecule. Where water or a CH₃, NH₃ or NH₄ group turns, a measured coupling is an average, and can be far smaller.", "The remaining notes are on the crystal's structure and ground state.", "In a crystal of molecules, the gap in r²SCAN+rVV10 was typically 35 to 45% narrower than by G₀W₀ in our tests."], "caution": "Some of these results are doubtful; see the notes after them.", "structure": {"cell": {"a": 5.71, "b": 9.93, "c": 12.116, "alpha": 65.33, "beta": 75.73, "gamma": 85.54}, "sites": [["C", "2i", 0.0007, 0.4597, 0.2446], ["C", "2i", 0.0755, 0.6859, 0.7172], ["C", "2i", 0.1399, 0.2278, 0.4267], ["C", "2i", 0.1463, 0.483, 0.3148], ["C", "2i", 0.1699, 0.9032, 0.845], ["C", "2i", 0.2271, 0.5336, 0.8732], ["C", "2i", 0.2506, 0.8936, 0.9608], ["C", "2i", 0.3213, 0.6501, 0.3767], ["C", "2i", 0.3432, 0.8067, 0.7905], ["C", "2i", 0.364, 0.8097, 0.3465], ["C", "2i", 0.4244, 0.2872, 0.6706], ["C", "2i", 0.4718, 0.8009, 0.9627], ["C", "2i", 0.4779, 0.2453, 0.1288], ["H", "2i", -0.0171, 0.8634, 0.8715], ["H", "2i", 0.0067, 0.7382, 0.0831], ["H", "2i", 0.1537, 0.7071, 0.2268], ["H", "2i", 0.1507, 0.0094, 0.5503], ["H", "2i", 0.1774, 0.0178, 0.7768], ["H", "2i", 0.2677, 0.5739, 0.4742], ["H", "2i", 0.2927, 1.0044, 0.9505], ["H", "2i", 0.318, 0.1385, 0.5638], ["H", "2i", 0.3282, 0.498, 0.9444], ["H", "2i", 0.3162, 0.8911, 0.2626], ["H", "2i", 0.3108, 0.3237, 0.6043], ["H", "2i", 0.3275, 0.8421, 0.424], ["H", "2i", 0.3348, 0.2692, 0.7655], ["H", "2i", 0.3277, 0.313, 0.1468], ["H", "2i", 0.4332, 0.8704, 0.6923], ["H", "2i", 0.4245, 0.2241, 0.9674], ["O", "2i", 0.0693, 0.8336, 0.0744], ["N", "2i", 0.0133, 0.8066, 0.6273], ["N", "2i", 0.0966, 0.4464, 0.8534], ["N", "2i", 0.2061, 0.6196, 0.2973], ["N", "2i", 0.2178, 0.3641, 0.4033], ["N", "2i", 0.2222, 0.6796, 0.7935], ["N", "2i", 0.2303, 0.1127, 0.5123]], "relaxed_in": "r²SCAN+rVV10", "starting_structure": "a measured one from the Crystallography Open Database"}, "values": {"sites": {"C1": {"Vzz_1e21_V_per_m2": 1.36, "asymmetry": 0.54}, "C2": {"Vzz_1e21_V_per_m2": -2.17, "asymmetry": 0.19}, "C3": {"Vzz_1e21_V_per_m2": 2.29, "asymmetry": 0.07}, "C4": {"Vzz_1e21_V_per_m2": 2.53, "asymmetry": 0.52}, "C5": {"Vzz_1e21_V_per_m2": 1.05, "asymmetry": 0.96}, "C6": {"Vzz_1e21_V_per_m2": -2.09, "asymmetry": 0.18}, "C7": {"Vzz_1e21_V_per_m2": 3.24, "asymmetry": 0.52}, "C8": {"Vzz_1e21_V_per_m2": 3.19, "asymmetry": 0.53}, "C9": {"Vzz_1e21_V_per_m2": 3.34, "asymmetry": 0.35}, "C10": {"Vzz_1e21_V_per_m2": 1.88, "asymmetry": 0.2}, "C11": {"Vzz_1e21_V_per_m2": 1.9, "asymmetry": 0.16}, "C12": {"Vzz_1e21_V_per_m2": 3.22, "asymmetry": 0.41}, "C13": {"Vzz_1e21_V_per_m2": 2.51, "asymmetry": 0.78}, "H1": {"Vzz_1e21_V_per_m2": 2.77, "asymmetry": 0.03, "isotope": "2H", "quadrupole_coupling_size_MHz": 0.192, "highest_NQR_line_MHz": 0.145}, "H2": {"Vzz_1e21_V_per_m2": 2.81, "asymmetry": 0.16, "isotope": "2H", "quadrupole_coupling_size_MHz": 0.194, "highest_NQR_line_MHz": 0.154}, "H3": {"Vzz_1e21_V_per_m2": 3.07, "asymmetry": 0.24, "isotope": "2H", "quadrupole_coupling_size_MHz": 0.212, "highest_NQR_line_MHz": 0.172}, "H4": {"Vzz_1e21_V_per_m2": 2.97, "asymmetry": 0.22, "isotope": "2H", "quadrupole_coupling_size_MHz": 0.205, "highest_NQR_line_MHz": 0.165}, "H5": {"Vzz_1e21_V_per_m2": 2.81, "asymmetry": 0.03, "isotope": "2H", "quadrupole_coupling_size_MHz": 0.194, "highest_NQR_line_MHz": 0.147}, "H6": {"Vzz_1e21_V_per_m2": 2.86, "asymmetry": 0.11, "isotope": "2H", "quadrupole_coupling_size_MHz": 0.198, "highest_NQR_line_MHz": 0.154}, "H7": {"Vzz_1e21_V_per_m2": 2.71, "asymmetry": 0.07, "isotope": "2H", "quadrupole_coupling_size_MHz": 0.187, "highest_NQR_line_MHz": 0.144}, "H8": {"Vzz_1e21_V_per_m2": 3.77, "asymmetry": 0.16, "isotope": "2H", "quadrupole_coupling_size_MHz": 0.261, "highest_NQR_line_MHz": 0.206}, "H9": {"Vzz_1e21_V_per_m2": 2.95, "asymmetry": 0.11, "isotope": "2H", "quadrupole_coupling_size_MHz": 0.204, "highest_NQR_line_MHz": 0.158}, "H10": {"Vzz_1e21_V_per_m2": 2.88, "asymmetry": 0.07, "isotope": "2H", "quadrupole_coupling_size_MHz": 0.199, "highest_NQR_line_MHz": 0.153}, "H11": {"Vzz_1e21_V_per_m2": 2.77, "asymmetry": 0.04, "isotope": "2H", "quadrupole_coupling_size_MHz": 0.192, "highest_NQR_line_MHz": 0.146}, "H12": {"Vzz_1e21_V_per_m2": 2.86, "asymmetry": 0.05, "isotope": "2H", "quadrupole_coupling_size_MHz": 0.197, "highest_NQR_line_MHz": 0.15}, "H13": {"Vzz_1e21_V_per_m2": 2.94, "asymmetry": 0.08, "isotope": "2H", "quadrupole_coupling_size_MHz": 0.203, "highest_NQR_line_MHz": 0.157}, "H14": {"Vzz_1e21_V_per_m2": 2.86, "asymmetry": 0.04, "isotope": "2H", "quadrupole_coupling_size_MHz": 0.198, "highest_NQR_line_MHz": 0.15}, "H15": {"Vzz_1e21_V_per_m2": 2.58, "asymmetry": 0.05, "isotope": "2H", "quadrupole_coupling_size_MHz": 0.179, "highest_NQR_line_MHz": 0.136}, "H16": {"Vzz_1e21_V_per_m2": 2.86, "asymmetry": 0.04, "isotope": "2H", "quadrupole_coupling_size_MHz": 0.198, "highest_NQR_line_MHz": 0.15}, "O": {"Vzz_1e21_V_per_m2": 15.6, "asymmetry": 0.92, "isotope": "17O", "quadrupole_coupling_size_MHz": 9.64, "highest_NQR_line_MHz": 2.59}, "N1": {"Vzz_1e21_V_per_m2": 5.76, "asymmetry": 0.89, "Vzz_axis": "at 36° to its shortest bond (to C)", "isotope": "14N", "quadrupole_coupling_size_MHz": 2.85, "highest_NQR_line_MHz": 2.77}, "N2": {"Vzz_1e21_V_per_m2": -6.45, "asymmetry": 0.38, "Vzz_axis": "at 50° to its shortest bond (to C)", "isotope": "14N", "quadrupole_coupling_size_MHz": 3.19, "highest_NQR_line_MHz": 2.69}, "N3": {"Vzz_1e21_V_per_m2": -8.13, "asymmetry": 0.34, "Vzz_axis": "at 89° to the line to its nearest atom, an H", "isotope": "14N", "quadrupole_coupling_size_MHz": 4.02, "highest_NQR_line_MHz": 3.36}, "N4": {"Vzz_1e21_V_per_m2": -6.95, "asymmetry": 0.7, "Vzz_axis": "at 59° to its shortest bond (to C)", "isotope": "14N", "quadrupole_coupling_size_MHz": 3.43, "highest_NQR_line_MHz": 3.18}, "N5": {"Vzz_1e21_V_per_m2": -6.05, "asymmetry": 0.08, "Vzz_axis": "at 90° to its shortest bond (to C)", "isotope": "14N", "quadrupole_coupling_size_MHz": 2.99, "highest_NQR_line_MHz": 2.31}, "N6": {"Vzz_1e21_V_per_m2": -7.81, "asymmetry": 0.33, "Vzz_axis": "at 82° to the line to its nearest atom, an H", "isotope": "14N", "quadrupole_coupling_size_MHz": 3.86, "highest_NQR_line_MHz": 3.22}}}, "ground_state": {"method": "r²SCAN+rVV10", "program": "dft", "energy_above_hull_meV_per_atom": 197, "magnetic_order": "none"}, "notes_on_the_results": {"notes": ["By Löwdin's projections, N3's p orbital along the axis of Vzz holds 1.62 electrons, and the two across it 1.23 each on average; N4's p orbital along the axis of Vzz holds 1.59 electrons, and the two across it 1.22 each on average; N6's p orbital along the axis of Vzz holds 1.69 electrons, and the two across it 1.28 each on average. These counts move charge from anions to cations, so they compare only between sites with like neighbours, and to about 0.03 electron. In our tests such counts followed large changes of a gradient, but not always those of about 10%.", "Where the asymmetry is near 1, Vzz's sign and axis say little."]}, "run_times": {"this_property": ["r²SCAN+rVV10 single point with electric field gradients (72 atoms, 72 k-points): 23 s on 16 vCPUs (AMD EPYC).", "r²SCAN+rVV10 single point (72 atoms, 72 k-points): 42 s on 16 vCPUs (AMD EPYC).", "Together these used 17 vCPU-minutes."]}}